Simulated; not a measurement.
{"material": "amorphous HfAl₂O₅", "defect": "Ce in place of Hf", "method": "These results are calculated by density functional theory, in the hybrid HSE06 unless a key names another functional. The film is modelled by 6 periodic cells, with no surface, which were chosen from 8 for a low energy and a wide gap. First the learned potential PET-MAD-S 1.6 quenched them from the melt at about 70 K/ps, with springs to keep hot anions from pairing. r²SCAN then aged each by keeping whichever of over 100 local disturbances lowered it, and r²SCAN+rVV10 relaxed it to zero stress. Plain r²SCAN then relaxed its atoms once more. Each site is a random Hf atom of a cell. The film only relaxes about the defect, and isn't melted or annealed with it, so an impurity that was there during growth may be bonded otherwise. Our plane-wave PAW DFT code relaxed each charge at fixed volume and spin, first in r²SCAN (500 eV) from distorted starts and from the neighbouring charges' structures, and then in HSE06 (450 eV) from the best of those, at the k-point (¼, ¼, ¼), with Γ too for the band edges. Spin–orbit coupling and zero-point motion are left out. Charged cells have Kumagai and Oba's correction, and vertical levels that of Gake et al., both in our own code, with the film's dielectric constants from perturbation theory in r²SCAN, at Γ in one to three of its cells.", "known_error": "In our tests, mostly on vacancies, H and main-group guests in oxides and nitrides, a site's thermodynamic level in HSE06 moved by 0.05 eV in VASP at the same structures (root mean square), by 0.2 in a cell four times as large, and by 0.2 with 60% more starts, which moved a mean of six sites by 0.1. Most hardly moved, and a few by 1 eV or more. Those starts moved HSE06's vertical levels by 0.4 eV, and formation energies in both HSE06 and r²SCAN by 0.2, apart from two sites in Si₃N₄. Where we compared them, HSE06's gaps of such cells lay from about 1.5 eV under measured ones (SiO₂ and AlN) to about 1 over (Nb₂O₅), so whether a level near an edge is in a real film's gap isn't settled.", "check_against_measurements": "In HSE06, eleven vertical levels in amorphous oxides were 0.9 eV from measured absorption, photoemission and detrapping energies (root mean square), which misses our bar of 0.6, though an absorption also has the attraction that these leave out. The error in a change was 1.2 eV, against 2.1 for predicting none. HSE06's thermodynamic levels in two silicate glasses failed against redox potentials in melts: under 80% of pairs were in order, and changes were worse than predicting none. A melt compensates each charge and these cells don't, and the errors follow the defect's charge, by about 1 eV for each unit.", "definitions": "A level is the Fermi level at which two relaxed charges are equal in energy, whatever barrier lies between them. A vertical level keeps the atoms of its first charge, and has no attraction between electron and hole. Each method's edges are its own highest filled and lowest empty levels of the same cell with nothing added. They can be tail states, and they and the film's own traps can lie on the miscoordinated atoms that a fast quench leaves. U is the level at which a charge gains an electron less that at which it loses one. It is given only at sites where every carrier is on or beside the defect, and the spin on the Ce changes in both steps with no bond between anions made or broken, so its mean needn't be the difference of the mean levels. A carrier counts as spread if under about half of it lies in a sphere of 15 atoms' volume. So small a cell can't hold a shallow, hydrogen-like state. A state with no unpaired electron is spin-restricted. Each method has its own state of each charge, which is the lowest that it found, except that one with a spread carrier has to be 0.7 eV lower to count, and one with a carrier trapped elsewhere 0.5 eV. Charges that weren't tried can be lower, as the film itself can trap further carriers. A bond is any contact within 0.45 Å of the covalent radii's sum that no third atom bridges at over 80°. Formation energies have the Fermi level at the method's own valence edge, and exchange atoms with fcc Ce and hcp Hf. They leave out what the glass itself gained, where undoing the defect shows a gain. If the Ce held all the change, its formal valence would be the charge plus 4. An atom's spin or share is that in its Voronoi cell.", "charges_tried": ["+1", "0", "−1"], "site": "4 of 6", "place_angstrom": [6.69, 8.68, 10.14], "bonds_of_the_Hf_that_was_there_in_r2scan": "O at 2.02, O at 2.05, O at 2.07, O at 2.07, O at 2.13, O at 2.25 Å", "the_host_cells_atoms_by_number_of_bonds_in_r2scan": {"Al": {"4": 11, "5": 14, "6": 3}, "Hf": {"5": 1, "6": 5, "7": 7, "8": 1}, "O": {"3": 56, "4": 14}}, "structure_before_relaxing_made_from_the_r2scan_host": {"lattice_angstrom": [[10.934, -0.14, -0.253], [-0.141, 10.723, 0.307], [-0.256, 0.307, 10.741]], "positions_angstrom": {"Al1": [0.9, 2.64, 5.91], "Al2": [6.84, 1.38, 4.79], "Al3": [3.0, 7.56, 7.32], "Al4": [10.13, 5.94, 3.9], "Al5": [8.46, 6.09, 8.1], "Al6": [3.9, 10.09, 0.85], "Al7": [1.89, 6.0, 2.63], "Al8": [7.35, 5.9, 5.12], "Al9": [3.39, 3.3, 1.44], "Al10": [8.33, 7.01, 1.86], "Al11": [2.04, 9.38, 3.43], "Al12": [5.08, 3.22, 9.23], "Al13": [4.95, 5.26, 10.71], "Al14": [5.94, 6.22, 2.27], "Al15": [8.97, 0.22, 1.01], "Al16": [9.82, 8.04, 5.86], "Al17": [10.55, 1.04, 7.69], "Al18": [1.89, 9.73, 9.58], "Al19": [10.2, 8.96, 8.16], "Al20": [4.28, 7.53, 0.59], "Al21": [4.8, 0.83, 2.6], "Al22": [3.01, 4.69, 5.43], "Al23": [5.06, 3.91, 3.64], "Al24": [5.84, 6.25, 7.98], "Al25": [6.7, 0.94, -0.03], "Al26": [0.56, 5.75, 6.93], "Al27": [4.24, 2.04, 6.36], "Al28": [8.37, 3.32, 3.87], "Hf29": [4.0, 7.22, 4.4], "Hf30": [5.2, 9.39, 6.72], "Hf31": [0.33, 3.38, 2.32], "Hf32": [2.12, 2.41, 9.11], "Hf33": [7.44, 0.82, 7.65], "Hf34": [1.56, 6.05, 10.22], "Hf35": [10.25, 0.5, 3.95], "Hf36": [8.27, 3.82, 0.59], "Hf37": [10.69, 8.16, 0.79], "Hf38": [0.94, 0.61, 0.81], "Hf39": [10.09, 3.58, 8.93], "Hf40": [7.44, 9.19, 4.22], "Hf41": [1.86, 10.45, 6.56], "O42": [3.47, 10.21, 2.67], "O43": [1.66, 6.58, 8.1], "O44": [9.22, 10.41, 8.23], "O45": [0.13, 1.85, 9.86], "O46": [1.21, 11.11, 8.51], "O47": [4.93, 4.64, 1.82], "O48": [6.63, 3.05, 3.89], "O49": [6.11, 0.31, 3.58], "O50": [8.25, 7.4, 5.01], "O51": [1.39, 4.44, 6.02], "O52": [7.1, 5.65, 6.84], "O53": [1.16, 10.37, 4.58], "O54": [1.91, 2.19, 1.54], "O55": [6.97, 10.4, 6.09], "O56": [7.01, 7.81, 2.64], "O57": [2.44, 1.8, 5.98], "O58": [3.19, 5.27, 3.77], "O59": [5.22, 0.73, 0.87], "O60": [6.11, 3.84, 10.69], "O61": [9.22, 3.45, 2.39], "O62": [10.06, 10.07, 0.39], "O63": [6.19, 1.78, 9.06], "O64": [8.75, 7.68, 0.3], "O65": [9.27, 7.61, 7.56], "O66": [0.29, 8.8, 9.83], "O67": [1.02, 6.71, 1.07], "O68": [3.43, 6.35, 10.47], "O69": [-0.01, 1.0, 6.14], "O70": [8.74, 4.92, 4.53], "O71": [2.76, 9.15, 8.17], "O72": [6.19, 1.91, 6.39], "O73": [0.29, 9.06, 6.97], "O74": [4.41, 7.23, 2.35], "O75": [7.53, 10.19, 0.2], "O76": [0.53, 2.8, 7.7], "O77": [6.3, 9.81, 8.47], "O78": [2.5, 0.6, 10.35], "O79": [4.18, 0.24, 6.24], "O80": [8.42, 4.79, 9.39], "O81": [3.49, 6.19, 6.14], "O82": [5.21, 9.02, 0.2], "O83": [3.61, 3.36, 10.44], "O84": [7.11, 7.07, 8.9], "O85": [5.04, 4.98, 8.83], "O86": [10.49, 1.15, 1.88], "O87": [10.36, 3.62, 0.23], "O88": [-0.1, 6.77, 5.61], "O89": [3.15, 8.67, 5.77], "O90": [0.32, 2.59, 4.22], "O91": [8.98, 2.14, 7.96], "O92": [8.61, 1.71, 4.59], "O93": [10.08, 5.15, 7.61], "O94": [7.62, 5.42, 1.79], "O95": [0.99, 9.52, 2.05], "O96": [8.11, 1.76, 0.65], "O97": [5.64, 8.34, 5.02], "O98": [4.2, 2.47, 2.83], "O99": [4.32, 3.54, 5.32], "O100": [2.15, 4.62, 1.44], "O101": [9.31, 9.54, 5.07], "O102": [4.77, 7.62, 7.74], "O103": [9.88, 7.18, 2.62], "O104": [5.92, 6.62, 0.36], "O105": [5.86, 5.68, 4.08], "O106": [2.15, 7.62, 3.52], "O107": [1.23, 4.25, 9.55], "O108": [3.85, 2.57, 8.04], "O109": [8.52, 10.3, 2.91], "O110": [0.46, 5.19, 3.32], "O111": [2.63, 8.92, 11.02], "Ce112": [6.69, 8.68, 10.14]}}, "gap_in_hse06_ev": 5.54, "gap_in_r2scan_ev": 4.41, "levels": [{"charges": "+1/0", "above_valence_edge_in_hse06_ev": 0.43, "below_conduction_edge_in_hse06_ev": 5.11, "above_valence_edge_in_r2scan_ev": -0.26, "notes_on_hse06": ["Here the spin changes on the atoms beside the Ce, and hardly on the Ce itself."]}, {"charges": "0/−1", "above_valence_edge_in_hse06_ev": 3.33, "below_conduction_edge_in_hse06_ev": 2.21, "above_valence_edge_in_r2scan_ev": 2.89}], "vertical_levels": [{"from_charge": "+1", "to_charge": "0", "above_valence_edge_in_hse06_ev": 2.31, "below_conduction_edge_in_hse06_ev": 3.22}, {"from_charge": "0", "to_charge": "−1", "above_valence_edge_in_hse06_ev": 4.56, "below_conduction_edge_in_hse06_ev": 0.97}, {"from_charge": "−1", "to_charge": "0", "above_valence_edge_in_hse06_ev": 1.94, "below_conduction_edge_in_hse06_ev": 3.6}], "states_in_hse06": [{"charge": "+1", "unpaired_electrons": 1, "carriers": "on or beside the defect", "lowest_of_the_charges_tried_at_fermi_levels": "below 0.43 eV", "formation_energy_in_r2scan_ev": 1.06, "correction_included_in_hse06_ev": 0.11, "bonds_of_the_added_Ce": "O at 2.08, O at 2.12, O at 2.16, O at 2.28, O at 2.39, O at 2.40 Å", "atoms_with_most_spin": [{"atom": "O84", "spin": 0.86, "from_the_added_atom_angstrom": 2.4, "bonds": "Al at 1.87, Al at 2.05, Ce at 2.40 Å"}], "other_minima": [{"uncorrected_energy_over_this_in_hse06_ev": -0.29, "unpaired_electrons": 1, "carriers": "some trapped elsewhere in the film"}], "unpaired_electrons_tried_in_either_method": [1], "starts": {"HSE06": 3, "r²SCAN": 9}, "largest_force_ev_per_angstrom": 0.044, "relaxed_positions_of_atoms_that_moved_over_0.15_angstrom": {"Al5": [8.43, 5.96, 7.98], "Al22": [3.15, 4.68, 5.54], "Al24": [5.5, 6.09, 7.61], "Al25": [6.68, 1.15, 0.01], "O58": [3.15, 5.35, 3.92], "O64": [8.84, 7.53, 0.29], "O65": [9.11, 7.61, 7.59], "O75": [7.45, 10.33, 0.31], "O77": [6.25, 9.94, 8.39], "O81": [4.0, 6.03, 6.34], "O84": [7.0, 6.82, 8.82], "O89": [3.18, 8.49, 5.84], "O102": [4.83, 7.73, 7.88]}}, {"charge": "0", "unpaired_electrons": 0, "lowest_of_the_charges_tried_at_fermi_levels": "above 0.43 eV and below 3.33 eV", "formation_energy_in_r2scan_ev": 0.8, "bonds_of_the_added_Ce": "O at 2.14, O at 2.15, O at 2.17, O at 2.19, O at 2.29, O at 2.40 Å", "unpaired_electrons_tried_in_either_method": [0], "starts": {"HSE06": 2, "r²SCAN": 9}, "largest_force_ev_per_angstrom": 0.027, "relaxed_positions_of_atoms_that_moved_over_0.15_angstrom": {"O64": [8.89, 7.51, 0.33], "O77": [6.21, 9.95, 8.38]}}, {"charge": "−1", "unpaired_electrons": 1, "carriers": "on or beside the defect", "lowest_of_the_charges_tried_at_fermi_levels": "above 3.33 eV", "formation_energy_in_r2scan_ev": 3.69, "correction_included_in_hse06_ev": 0.16, "bonds_of_the_added_Ce": "O at 2.24, O at 2.28, O at 2.31, O at 2.31, O at 2.38, O at 2.52 Å", "atoms_with_most_spin": [{"atom": "Ce112", "spin": 0.99}], "unpaired_electrons_tried_in_either_method": [1], "starts": {"HSE06": 1, "r²SCAN": 8}, "largest_force_ev_per_angstrom": 0.041, "relaxed_positions_of_atoms_that_moved_over_0.15_angstrom": {"Al25": [6.66, 1.35, 0.0], "O61": [9.31, 3.59, 2.42], "O62": [9.98, 9.98, 0.53], "O63": [6.13, 1.96, 9.01], "O64": [9.0, 7.33, 0.36], "O75": [7.59, 10.68, -0.04], "O77": [6.07, 10.0, 8.37], "O82": [5.28, 9.06, 0.5], "O84": [7.15, 6.93, 8.86], "O96": [8.06, 1.94, 0.91], "Ce112": [6.9, 8.78, 10.15]}}]}